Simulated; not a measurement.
{"formula": "TlPuHF6", "space_group": "P1", "property": "magnetic ground state among collinear orders", "method": {"name": "r²SCAN", "program": "dft", "known_error": "On compounds of Ce, Yb and the actinides in our tests, it told rightly whether a magnet has a net moment or is an antiferromagnet in 29 of 41, and gave moments to 30 of 43 that have no magnetic order."}, "notes": ["The moments are spins alone, and a site's is that within a sphere whose radius is about 0.4 of its atom's shortest bond.", "The values with spin–orbit coupling rest on a further run, with no atom moved and the spins started along c. All the others leave it out. A small change in an actinide's spin doesn't show that the coupling matters little.", "A partly filled 5f shell has several states in r²SCAN, and a calculation can end in one that is up to 0.1 eV per atom above the lowest, with another gap and another ranking of the magnetic orders.", "The moments on plutonium are the spins alone, without the orbital moment, which opposes the spin and is usually as large or larger. The real moments on plutonium, and their order, may be quite different, or they may vanish.", "r²SCAN puts the filled 5f levels of plutonium too high and the empty ones too low, so the real gap may be much wider than r²SCAN's, as it was by 1.5 to 2 eV in our tests of three dioxides."], "caution": "Some of these results are doubtful; see the notes after them.", "values": {"magnetic_order": "ferromagnetic", "kind_of_order_is_decided_in_this_method": false, "net_moment_μB_per_formula_unit": 4.0, "magnetisation_T": 0.31, "site_moments_μB": {"Pu": 3.44}, "with_spin_orbit": {"sizes_of_spin_moments_μB": {"Pu": 3.29}, "net_spin_moment_μB_per_formula_unit": 3.84}, "without_it_on_the_same_k_points": {"sizes_of_spin_moments_μB": {"Pu": 3.44}, "net_spin_moment_μB_per_formula_unit": 4.0}, "list_of_orders": [{"order": "parallel spins", "energy_meV_per_magnetic_atom": 0}, {"order": "spins opposed in none of the Pu–Pu pairs at 4.34 Å, all at 5.45 Å and none at 6.66 Å", "energy_meV_per_magnetic_atom": 0.0}, {"order": "spins opposed in none of the Pu–Pu pairs at 4.34 Å, all at 5.45 Å and all at 6.66 Å", "energy_meV_per_magnetic_atom": 0.0}, {"order": "spins opposed in none of the Pu–Pu pairs at 4.34 Å, none at 5.45 Å and all at 6.66 Å", "energy_meV_per_magnetic_atom": 0.1}, {"order": "spins opposed in all of the Pu–Pu pairs at 4.34 Å, none at 5.45 Å and all at 6.66 Å", "energy_meV_per_magnetic_atom": 1.0}]}, "structure": {"cell": {"a": 4.343, "b": 5.447, "c": 6.665, "alpha": 100.27, "beta": 85.09, "gamma": 104.21}, "sites": [["Tl", "1a", 0, 0, 0], ["Pu", "1a", 0.5552, 0.3971, 0.5414], ["H", "1a", -0.0186, 0.8971, 0.481], ["F", "1a", 0.0878, 0.4406, 0.4448], ["F", "1a", 0.2113, 1.0115, 0.569], ["F", "1a", 0.4814, 0.6641, 0.8025], ["F", "1a", 0.5611, 0.1941, 0.2358], ["F", "1a", 0.7629, 0.7864, 0.4084], ["F", "1a", 0.7675, 0.2723, 0.7702]], "relaxed_in": "r²SCAN", "starting_structure": "a calculated one from the Alexandria database"}, "ground_state": {"method": "r²SCAN", "program": "dft", "energy_above_hull_meV_per_atom": 84}, "notes_on_the_results": {"notes": ["By their coarse meshes of k-points, the list's energies can be several meV off.", "The crystal's relaxation moved far from the starting structure.", "The magnetic order is undecided, since the lowest states are too close to rank with confidence. One of them has opposed spins and no net moment, and the values are for another. The pairs that F bridges at over 140° are Pu–F–Pu at 4.34 Å (144°).", "This is the lowest state found from 12 collinear starts. The list's distances and energies, per Pu, are from rougher runs with fewer k-points, on the structure relaxed from parallel spins. With the full k-points, and relaxed only where that promised a gain, the best other state (spins opposed in none of the pairs at 4.34 Å, all at 5.45 Å and all at 6.66 Å) lies within 0.1 meV per Pu of it. In the rougher runs, an opposed order at +1.0 meV per Pu has a gap in r²SCAN that is 0.13 eV wider than parallel spins'. The list leaves out further states, from +1.0 up."]}}